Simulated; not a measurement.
{"formula": "Ti8AlC4", "space_group": "I4/m", "property": "dilute substitutional solute", "of": {"solute": "In"}, "method": {"name": "r²SCAN supercell, relaxed in a fixed cell and corrected for its strain", "program": "dft", "known_error": "In pure non-magnetic metals, plain r²SCAN missed 22 measured heats of solution by 0.13 eV on average and up to 0.5, 32 changes of volume by 0.6 Å³ and up to 3.8, with transition metals' the worst, and 18 bindings with a vacancy by 0.07 eV and up to 0.2, and all three heats at saturation were 0.3 to 0.7 eV too high; no compound was checked."}, "notes": ["One atom of In took the place of one of Al or Ti or C in a supercell of 65 atoms that repeats every 10.6 Å, and the atoms were relaxed in the fixed cell. Each of four unlike sites was calculated.", "An element's sites are numbered in the order in which the structure lists them."], "structure": {"cell": {"a": 10.59, "c": 3.114}, "sites": [["Ti", "8h", 0.0417, 0.3416, 0], ["Ti", "8h", 0.3113, 0.3517, 0], ["Al", "2a", 0, 0, 0], ["C", "8h", 0.1548, 0.6764, 0]], "relaxed_in": "r²SCAN", "starting_structure": "a calculated one from the Alexandria database"}, "values": {"replaces": "Al", "heat_of_solution_from_its_element_eV": -1.19, "chemical_potential_of_the_replaced_atom_for_that_heat_from_its_element_eV": -0.95, "heat_of_solution_at_saturation_eV": -0.31, "change_of_volume_Å3_per_solute_atom": 3.3}, "ground_state": {"method": "r²SCAN", "program": "dft", "energy_above_hull_meV_per_atom": 34, "magnetic_order": "none"}, "notes_on_the_results": {"notes": ["Its heat of solution on Al is −1.19 eV, counted from tetragonal In (space group I4/mmm), so dissolving it gives off heat. By these energies the host lies above a mixture of other phases, and so can't grow in equilibrium. The conditions that those would set stand in for its growth, with a chemical potential, counted from the element at 0 K, of −0.95 eV for Al. The heat would be 2.90 eV on Ti2, 2.95 eV on Ti1 and 4.71 eV on C. At saturation the heat on Al is −0.31 eV, with chemical potentials, counted from the elements at 0 K, of −0.88 eV for In and −0.95 eV for Al, in equilibrium with solid Ti₃Al from the Materials Project, solid Ti₃C₂ from Alexandria, solid Ti₃AlC from the Materials Project and solid Ti₂InC from the Materials Project. That heat depends on how stable solid Ti₃C₂ really is, for which only a predicted structure was used. With little or no cost even then, it may dissolve far beyond the dilute limit, or form a compound that isn't listed. The host lies 34 meV per atom above its competing phases of other formulas, and is taken as level with them for the chemical potentials, which is a convention: setting them by the host and some of those phases could move a heat by many times that much.", "With the In on Al, relaxing moves the nearest atoms: 8 Ti by 0.02 Å outwards; 2 Al by 0.04 Å outwards. The In stays on the site, and as nearest neighbours has 8 Ti at 3.00 Å and 2 Al at 3.15 Å. By the cell's stress and the host's bulk modulus, each atom of In would swell the crystal by 3.3 Å³, or 25% of a mean atom's volume. This state has no moments, and no run started with one on the solute.", "On Ti2 the In would change the volume by +4.1 Å³, and has 3 C at 2.44 to 2.48 Å and 2 Al at 2.86 Å. On Ti1 it would change the volume by +3.7 Å³, and has 3 C at 2.21 to 2.27 Å. On C it would change the volume by +13.8 Å³, ends 0.80 Å off the site, and has 2 C at 2.45 Å and 6 Ti at 2.49 to 2.81 Å.", "No site between the atoms was calculated. Each cell was relaxed again after the In had been pushed 0.3 Å off its place, so that no symmetry could hold it. That gained no more than 0.02 eV. A lower form may still have been missed. Zero-point motion and the entropy of vibrations are left out."]}, "run_times": {"this_property": ["Choice of a supercell: 2 s on 16 vCPUs (AMD EPYC).", "r²SCAN single point, 11 runs: from 23 s (65 atoms, 16 k-points, spin-polarised) to 12 min (65 atoms, 200 k-points, spin-polarised) on 16 vCPUs, summing to 33 min.", "r²SCAN relaxation in a fixed cell, 13 runs (65 atoms, 16 k-points): from 12 s (4 steps) to 4.7 min (spin-polarised, 6 steps) on 16 vCPUs, summing to 16 min.", "Together these used 13 vCPU-hours.", "Its runs, timed or not, include those on the perfect crystal, but not any shared ones behind its elements' energies and its competing phases."]}}